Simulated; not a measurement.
{"formula": "C6H10BaNiO11", "space_group": "Cc", "property": "relaxed structure and formation energy", "method": {"name": "r²SCAN+U+rVV10 (U = 2.4 eV on Ni)", "program": "dft", "known_error": "On molecular and organic crystals with hydrogen in our tests, none with a Hubbard U, it put 14 formation energies 0.1 eV per atom below their measured enthalpies, and made volumes 5% too small, on average. Its competing phases and elements may have used any of our builds. Put on one zero, their energies agreed within 0.13 meV per atom in nine of ten, but about one magnetic run in fifty ended in another state."}, "notes": ["The hull is built from a list of measured and predicted phases of these elements, in the same method. Most of those were relaxed by a learned potential and then loosely by DFT, which in a few left the potential's cell as it was.", "The energies of the metals with a U, and of O₂, F₂ and Cl₂, each have a shift that is fitted to measured formation enthalpies.", "The formation energy leaves out zero-point energy, which matters with so much hydrogen.", "An organic compound can lie far above the hull and still keep, since its bonds change only over high barriers.", "The groups are judged by their atoms' distances, and leave out bonds to metals.", "A label such as H1 counts that element's sites, in the structure's order.", "The formation energy is relative to bcc Ba, Ni's fitted energy, H₂ molecules, graphite and O₂'s fitted energy.", "Our list of phases has no other structure of this formula, so none was compared.", "In our tests on oxides of divalent Mn or Ni, the gap in r²SCAN with a U was mostly too narrow, by up to 1.8 eV.", "r²SCAN+U+rVV10 can choose the wrong magnetic order, or give one to a crystal that really has none."], "caution": "Some of these results are doubtful; see the notes after them.", "structure": {"cell": {"a": 11.979, "b": 13.852, "c": 7.086, "beta": 90.87}, "sites": [["Ba", "4a", 0.0009, 0.0872, 0.0023], ["Ni", "4a", 0.2395, 0.2536, 0.1347], ["H", "4a", 0.048, 0.3238, 0.211], ["H", "4a", 0.0678, 0.1557, 0.6008], ["H", "4a", 0.1187, 0.4316, 0.9056], ["H", "4a", 0.1226, 0.325, 0.392], ["H", "4a", 0.1584, 0.4442, 0.6654], ["H", "4a", 0.296, 0.1011, 0.9543], ["H", "4a", 0.3685, 0.0587, 0.5537], ["H", "4a", 0.3705, 0.1835, 0.8757], ["H", "4a", 0.4057, 0.0885, 0.3197], ["H", "4a", 0.445, 0.3803, 0.0756], ["C", "4a", 0.1385, 0.2972, 0.7628], ["C", "4a", 0.1705, 0.4021, 0.7935], ["C", "4a", 0.2326, 0.0744, 0.3555], ["C", "4a", 0.2907, 0.4109, 0.8629], ["C", "4a", 0.3472, 0.1045, 0.4334], ["C", "4a", 0.3657, 0.2097, 0.4832], ["O", "4a", 0.0201, 0.0985, 0.6201], ["O", "4a", 0.1201, 0.2686, 0.5981], ["O", "4a", 0.1219, 0.3434, 0.2568], ["O", "4a", 0.1324, 0.2419, 0.9058], ["O", "4a", 0.1745, 0.1334, 0.2585], ["O", "4a", 0.2027, 0.0103, 0.8886], ["O", "4a", 0.32, 0.3595, 0.0027], ["O", "4a", 0.3446, 0.1553, 0.9936], ["O", "4a", 0.3413, 0.2742, 0.3631], ["O", "4a", 0.3554, 0.4679, 0.7822], ["O", "4a", 0.4112, 0.2303, 0.6401]], "relaxed_in": "r²SCAN+U+rVV10 (U = 2.4 eV on Ni)", "before_relaxation": {"source": "a measured one from the Crystallography Open Database", "space_group": "Cc", "cell": {"a": 12.177, "b": 13.842, "c": 7.15, "beta": 91.17}, "sites": [["Ba", "4a", 0, 0.0886, 0], ["Ni", "4a", 0.2386, 0.2546, 0.1313], ["H", "4a", 0.0571, 0.3419, 0.2146], ["H", "4a", 0.0588, 0.1461, 0.5997], ["H", "4a", 0.1276, 0.4319, 0.876], ["H", "4a", 0.1325, 0.3268, 0.3711], ["H", "4a", 0.1696, 0.4336, 0.6704], ["H", "4a", 0.2986, 0.1092, 0.9596], ["H", "4a", 0.3526, 0.0679, 0.548], ["H", "4a", 0.3637, 0.1906, 0.8992], ["H", "4a", 0.3965, 0.083, 0.3468], ["H", "4a", 0.452, 0.3989, 0.0784], ["C", "4a", 0.1385, 0.2975, 0.7629], ["C", "4a", 0.176, 0.4001, 0.7897], ["C", "4a", 0.2278, 0.0759, 0.3503], ["C", "4a", 0.2907, 0.409, 0.8609], ["C", "4a", 0.3413, 0.1044, 0.4337], ["C", "4a", 0.3642, 0.2106, 0.4783], ["O", "4a", 0.0177, 0.0978, 0.6213], ["O", "4a", 0.1182, 0.2695, 0.6026], ["O", "4a", 0.1228, 0.3426, 0.257], ["O", "4a", 0.1332, 0.2449, 0.9058], ["O", "4a", 0.1745, 0.1344, 0.2509], ["O", "4a", 0.1981, 0.0088, 0.8832], ["O", "4a", 0.3179, 0.3606, 0.0036], ["O", "4a", 0.3403, 0.1563, 0.9883], ["O", "4a", 0.3415, 0.2731, 0.3593], ["O", "4a", 0.3592, 0.4655, 0.7823], ["O", "4a", 0.4098, 0.2295, 0.6318]]}}, "values": {"formation_energy_eV_per_atom": -1.185, "energy_above_hull_meV_per_atom": 70, "band_gap_eV": 4.55, "gap_is_direct": false, "least_direct_gap_eV": 4.63, "density_g_per_cm3": 2.57, "volume_Å3_per_atom": 10.13, "magnetic_order": "ferromagnetic", "kind_of_order_is_decided_in_this_method": false, "net_moment_μB_per_formula_unit": 2.0, "covalent_groups_of_non_metals_per_formula_unit": {"H2O": 3, "C3H2O4": 2}, "dimensions_of_bonding": 3, "is_polar": true, "nearest_neighbours_Å": {"H–O": 0.98, "H–C": 1.09, "C–O": 1.25, "Ni–O": 2.0, "Ba–O": 2.71}, "neighbours": {"Ba": "9 O at 2.71 to 2.92 Å", "Ni": "6 O at 2.00 to 2.12 Å [NiO₆ octahedron, angles 85 to 96°]", "H1 and H8": "1 O at 0.98 Å, facing 1 O at 1.86 Å (O–H···O 172 to 175°)", "H2, H4, H6 and H10": "1 O at 0.99 Å, facing 1 O at 1.60 to 1.74 Å (O–H···O 164 to 176°)", "H3, H5, H7 and H9": "1 C at 1.09 to 1.10 Å", "C1, C3, C4 and C6": "2 O at 1.25 to 1.27 Å (122 to 123° apart) and 1 C at 1.51 to 1.53 Å", "C2 and C5": "2 H at 1.09 to 1.10 Å (108 to 110° apart) and 2 C at 1.51 to 1.53 Å (C–C–C 111 to 118°)", "O1": "2 H at 0.99 Å (104° apart) and 2 Ba at 2.71 and 2.73 Å (Ba–O–Ba 104°)", "O2": "1 C at 1.25 Å", "O3 and O8": "2 H at 0.98 to 0.99 Å (104 to 105° apart) and 1 Ni at 2.08 to 2.12 Å", "O4, O5 and O9": "1 C at 1.27 Å, 1 Ni at 2.03 to 2.06 Å (C–O–Ni 123 to 125°) and 1 Ba at 2.75 to 2.87 Å", "O6 and O11": "1 C at 1.25 to 1.26 Å and 1 Ba at 2.77 to 2.92 Å", "O7": "1 C at 1.27 Å and 1 Ni at 2.00 Å (C–O–Ni 131°)", "O10": "1 C at 1.25 Å and 2 Ba at 2.77 and 2.85 Å"}, "shortest_distances_of_other_pairs_Å": {"Ba–C": 3.25, "Ba–Ni": 3.78}, "lowest_mixture_of_other_formulas": [{"formula": "H2O", "space_group": "R-3", "share_of_atoms": 0.517, "formation_energy_eV_per_atom": -1.085, "structure_is_from": "the Materials Project"}, {"formula": "BaCO3", "space_group": "Pnma", "share_of_atoms": 0.172, "formation_energy_eV_per_atom": -2.526, "structure_is_from": "the Materials Project"}, {"formula": "NiCO3", "space_group": "R-3c", "share_of_atoms": 0.172, "formation_energy_eV_per_atom": -1.495, "structure_is_from": "the Materials Project"}, {"formula": "C", "share_of_atoms": 0.138}], "energy_above_that_mixture_meV_per_atom": 70}, "measured": ["Measured at 294 K: a = 12.177 Å, b = 13.842 Å, c = 7.150 Å and β = 91.17° (Guo and Zhang, Acta Crystallographica C, 2007; COD 2016377). The relaxed volume is 2.4% smaller. In the measured cell, the relaxed fractional coordinates put every atom but H within 0.09 Å of its measured place, and every H within 0.29 Å. A measured place of H is often rough, above all where it was found with X-rays, which hardly see H and put it too near the atom that it is bonded to. One C atom's nearest C in the measured crystal lies at 1.48 Å, and in the relaxed one those two lie 1.52 Å apart. Either the calculation or the measurement may be at fault, since published coordinates are often much less sure than the cell.", "Measured: volume 10.39 Å³/atom (294 K, diffraction)."], "notes_on_the_results": {"notes": ["DFT reaches this structure both by itself and after a learned potential has taken the relaxation's first steps. No distortion of lower symmetry was looked for, except any that an order of spins or orbitals brings, so the crystal may be unstable against one.", "The lowest orders that were compared lie within 1 meV per magnetic atom of each other, so in this method the crystal would order only below about 10 K, if at all, unless other pairs of spins couple more strongly.", "Through its 9 O, Ba shares edges with 2 Ba and 1 Ni, and a corner with 1 Ni. Through its 6 O, Ni shares an edge with 1 Ba, and a corner with 1 Ba. That count leaves out C.", "The relaxed crystal is itself among the listed phases, and the Materials Project or the COD lists a sample in its space group.", "The magnetic order is undecided, since the lowest states are too close to rank with confidence.", "Occupations of the d shells' natural orbitals, out of 1 for each spin, with U = 2.4 eV on Ni: Ni, majority 1.00 × 4, 0.99 and minority 1.00 × 2, 0.99, 0.14, 0.13.", "The band gap runs from the top of the valence bands at the zone-boundary point k = (0, 0, 0.5) in the majority spin to the bottom of the conduction bands at the zone-boundary point k = (0, 1, 0) in the other. The least direct gap within one spin lies at the zone-boundary point k = (0, 1, 0). Here k is in the reciprocal axes of the conventional cell."]}, "run_times": {"relaxation_and_ground_state": ["The learned potential PET-OMat, first guess at the structure, which DFT may not use (58 atoms): 21 s on 4 vCPUs (Intel Xeon).", "r²SCAN+U+rVV10 single point, 14 runs: from 14 s (58 atoms, 16 k-points, light settings) to 93 s (58 atoms, 64 k-points, spin-polarised) on 16 vCPUs, summing to 8.8 min.", "r²SCAN+U+rVV10 relaxation, 2 runs (58 atoms, spin-polarised): 59 s (12 k-points, 9 steps) and 73 s (16 k-points, 8 steps) on 16 vCPUs (AMD EPYC).", "r²SCAN+U+rVV10 single point with band energies, 3 runs (58 atoms, 64 k-points, spin-polarised): from 1.7 min (bands at 28 k-points) to 2.5 min (bands at 60 k-points) on 16 vCPUs, summing to 6.3 min.", "Together these used 4.6 vCPU-hours."]}}